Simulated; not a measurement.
{"material": "PtPb₂", "family": "compounds of solder joints and wire bonds", "design": {"compound": "PtPb2", "pad": "Pt", "solder": "Pb"}, "formula": "PtPb2", "started_from": "a structure of the plain compound from a list of calculated crystals, which a learned potential may have relaxed", "space_group_of_that_start": "I4/mcm", "method": "r²SCAN, at 0 K, with the cell and atoms relaxed and without spin–orbit coupling", "check_against_measurements": {"summary": "For plain compounds the change of volume passed its check against diffraction, where differences between two missed by 1.6 percentage points (root mean square, 106 crystals), or 2.1 for those of Fe and Co (19). Differences in the heat missed calorimetry's by 11 kJ for each mole of atoms on 44 crystals, and by 9 on 8 of Fe and Co. Young's modulus was compared with measurements on 15, one of them calculated in another structure, while Fe₃Al, tried later, gave no value. The energy above rivals is unchecked.", "properties": {"change of volume": {"bar": "met", "least_change_taken_as_resolved": "2.2 percentage points"}, "heat of reaction": {"bar": "missed, with an error in a change of 11 kJ for each mole of atoms, against a bar of 8 and 27 for predicting no change", "least_change_taken_as_resolved": "11.1 kJ/mol of atoms"}, "Young's modulus": {"bar": "missed, with an error in a ratio of a factor of 1.33, against a bar of 1.22 and 1.58 for predicting no change", "least_change_taken_as_resolved": "34%"}}}, "warnings": "The compound is in the lowest of the ordered structures that were tried, which isn't always the one that is known, and it may form only when hot or under pressure. Most measured compounds of Cu, Ni, Fe and Co give out more heat than is calculated, so a positive heat needn't mean that one doesn't form. The rivals are the elements and a list of binary compounds, calculated in the same way, with no solid solutions or ternary compounds. Phonons aren't tested.", "volume_change_on_forming_from_the_solid_elements_percent": -7.93, "heat_of_formation_kJ_per_mole_of_atoms": -16.52, "energy_above_its_rivals_kJ_per_mole_of_atoms": 5.52, "rivals_lowest_mixture_by_shares_of_the_atoms": {"PtPb": 0.444, "PtPb4": 0.556}, "largest_move_of_an_atom_on_relaxing_angstrom": 0.01, "largest_strain_of_the_cells_shape_percent": 0.5, "passes_the_test_of_stability": true, "test_of_stability": "On relaxing, no atom moves by over 0.6 Å and the cell's shape strains by at most 12%. The crystal also lies at most 5 kJ for each mole of atoms above its rivals, or, if the compound without additives already lies above its own rivals, at most 5 kJ more than that.", "volume_cubic_angstrom_per_atom": 23.82, "density_g_per_cm3": 14.163, "structure_before_relaxing": {"cell_angstrom": [[-3.5471, 3.5471, 2.9232], [3.5471, -3.5471, 2.9232], [3.5471, 3.5471, -2.9232]], "symbols": ["Pt", "Pt", "Pb", "Pb", "Pb", "Pb"], "fractional_positions": [[0.75, 0.75, 0.0], [0.25, 0.25, 0.0], [0.16052, 0.66052, 0.82104], [0.33948, 0.16052, 0.5], [0.66052, 0.83948, 0.5], [0.83948, 0.33948, 0.17896]]}, "structure_after_relaxing": {"cell_angstrom": [[-3.5042, 3.5042, 2.9098], [3.5042, -3.5042, 2.9098], [3.5042, 3.5042, -2.9098]], "symbols": ["Pt", "Pt", "Pb", "Pb", "Pb", "Pb"], "fractional_positions": [[0.75, 0.75, 0.0], [0.25, 0.25, 0.0], [0.16121, 0.66121, 0.82242], [0.33879, 0.16121, 0.5], [0.66121, 0.83879, 0.5], [0.83879, 0.33879, 0.17758]]}, "hill_moduli_GPa": {"young": 45.9, "bulk": 83.0, "shear": 16.3}, "elastic_constants_in_the_relaxed_structures_axes_GPa": [[116.1, 65.2, 63.7, 0.0, 0.0, 0.0], [65.2, 116.1, 63.7, 0.0, 0.0, 0.0], [63.7, 63.7, 130.1, 0.0, -0.0, 0.0], [0.0, 0.0, 0.0, 9.0, -0.0, 0.0], [0.0, 0.0, -0.0, -0.0, 9.0, -0.0], [0.0, 0.0, 0.0, 0.0, -0.0, 17.2]], "elasticity": "Voigt order xx, yy, zz, yz, xz, xy, with engineering shears, from stresses under strains of about 1% with the atoms relaxed. The moduli are Hill's means for random grains.", "run_times": ["r²SCAN relaxation of the cell (6 atoms): 148 s on 4 vCPUs (AMD EPYC).", "r²SCAN relaxation of the cell (6 atoms): 25 s on 16 vCPUs (AMD EPYC).", "r²SCAN relaxation in a strained cell, 6 runs (6 atoms): 46 to 380 s each on 16 vCPUs (AMD EPYC, Intel Xeon).", "r²SCAN bands in the DFT code (6 atoms): 21 s on 16 vCPUs (AMD EPYC)."]}